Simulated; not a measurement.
{"formula": "Ag2PdCr2S6", "space_group": "C2/m", "property": "magnetic ordering temperature, exchange couplings and magnons", "method": {"name": "r²SCAN linear response, with a classical Monte Carlo", "program": "The DFT code and UppASD 6.0.2"}, "notes": ["The spins are turned slightly, with all the electrons free to relax, and the energy is mapped on E = −Σ J e·e over pairs of unit vectors, so a positive J favours parallel spins.", "The magnons are from linear spin-wave theory without anisotropy.", "The Curie–Weiss temperature is much rougher than an ordering temperature, and can have the wrong sign where couplings compete.", "A coupling's neighbours are the number of such pairs that an atom of its first site has, on average.", "With the same couplings, quantum spins S would have mean-field and Curie–Weiss temperatures (S + 1)/S times as large as these classical ones.", "The remaining notes are on the crystal's structure and ground state.", "r²SCAN can choose the wrong magnetic order, or give one to a crystal that really has none."], "caution": "Some of these results are doubtful; see the notes after them.", "values": {"neel_temperature_K": 105, "mean_field_temperature_K": 189, "curie_weiss_temperature_K": -90, "model_keeps_the_order": true, "magnon_bandwidth_meV": 37, "fastest_magnon_speed_km_per_s": 15, "slowest_magnon_speed_km_per_s": 3.9, "mean_spins_with_what_they_induce_μB": {"Cr": 2.92}, "chief_couplings": [{"pair": "Cr–Cr", "distance_Å": 3.27, "neighbours": 1, "spins": "opposed", "J_meV": -21.8}, {"pair": "Cr–Cr", "distance_Å": 3.6, "neighbours": 2, "spins": "parallel", "J_meV": 6.3}, {"pair": "Cr–Cr", "distance_Å": 6.02, "neighbours": 4, "spins": "opposed", "J_meV": 0.23}, {"pair": "Cr–Cr", "distance_Å": 6.09, "neighbours": 2, "spins": "parallel", "J_meV": -0.26}, {"pair": "Cr–Cr", "distance_Å": 6.91, "neighbours": 2, "spins": "opposed", "J_meV": -6.5}, {"pair": "Cr–Cr", "distance_Å": 7.12, "neighbours": 1, "spins": "opposed", "J_meV": -1.8}, {"pair": "Cr–Cr", "distance_Å": 7.16, "neighbours": 2, "spins": "opposed", "J_meV": -0.22}]}, "structure": {"cell": {"a": 6.089, "b": 10.389, "c": 7.16, "beta": 96.99}, "sites": [["Ag", "4g", 0, 0.1507, 0], ["Pd", "2c", 0, 0, 0.5], ["Cr", "4h", 0, 0.3426, 0.5], ["S", "4i", 0.3542, 0, 0.6917], ["S", "8j", 0.1403, 0.1678, 0.3223]], "relaxed_in": "r²SCAN", "starting_structure": "a calculated one from the Alexandria database"}, "ground_state": {"method": "r²SCAN", "program": "dft", "energy_above_hull_meV_per_atom": 52, "magnetic_order": "antiferromagnetic"}, "notes_on_the_results": {"notes": ["In this calculation it is an insulator.", "All of one atom's couplings add up to: Cr +48.9 meV. In such a sum each counts as positive where it favours this order. The model fades them out between 7 and 14 Å, and each sum is of the faded ones, though the chief couplings are given whole. In the model, parallel spins lie 36 meV per spin above this order, with the structure held.", "In the model this order is stable against every small turn, so no spiral, canting or other order lies lower.", "In one direction its order has next to no stiffness, since its layers or chains are hardly coupled or since couplings cancel, and a lone layer or chain of such spins never quite orders. So the Monte Carlo's figure is only an estimate: the temperature at which the order spreads across the finite sample that was simulated, or across one of its layers. Whether and where the real crystal orders would depend on its anisotropy and on quantum fluctuations, which are left out.", "The response is on a k-mesh of 45 points, with a smearing of 0.05 eV.", "For Cr, Mn, Fe and Ni, r²SCAN's couplings are usually too strong (judging by Alaei et al., arXiv:2504.15764). Classical spins order too low, which partly hides that in the temperature.", "The remaining notes are on the crystal's structure and ground state.", "Without a U, the gap in r²SCAN of a compound with moments on an open d shell can be several times too narrow."]}, "run_times": {"this_property": ["r²SCAN single point (22 atoms, 36 k-points, spin-polarised, light settings): 11 s on 16 vCPUs (AMD EPYC).", "r²SCAN single point with exchange couplings (22 atoms, 45 k-points, spin-polarised): 7.2 min on 16 vCPUs (Intel Xeon).", "UppASD, classical Heisenberg Monte Carlo temperature scan with the model's ground state and spin waves (4 spins and 194 couplings per cell, supercells of some thousands of spins): 2.4 min on 2 vCPUs (AMD EPYC).", "Together these used 2.1 vCPU-hours."]}}